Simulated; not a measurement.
{"property": "binding energies and charge levels of a defect pair", "host": "α-Al₂O₃", "formula": "Al2O3", "space_group": "R-3c", "defect": "Zn on a site of Al next to a vacancy of Al", "symbol": "Zn_Al–v_Al", "method": "The defects' values and the gaps are calculated by DFT, and not measured. The main ones are the hybrid HSE06's, with PBE0's and r²SCAN's beside them where those were obtained. The program is the DFT code (and for some runs version 0.2.0), a plane-wave PAW code, at 420 eV, with one mean-value k-point in each supercell. In every functional the cell is held at r²SCAN's lattice, and the host's sites and the distances between them are r²SCAN's. At each charge r²SCAN relaxed many starts in the small cell (sites, bonds made or broken, spins and random moves), and the best of those in the main cell. HSE06 then relaxed the best few at the charges that might be stable, with further starts where a carrier might settle on one atom. PBE0, whose gap is wider, relaxed HSE06's lowest states again. Charged cells have Kumagai and Oba's correction (Phys. Rev. B 89, 195205), by our own code, with the static permittivity. Band edges are the perfect crystal's in the same functional, a hybrid's from a coarse mesh plus r²SCAN's change to a fine one, and they aren't shifted to the measured gap. As a check of the size, r²SCAN's lowest structures were relaxed again in the large cell. There is no spin–orbit coupling, dispersion term or vibrational energy. Each run's spin is collinear and fixed. Open shells with no net spin were tried only on dangling bonds in a covalent crystal, or where some moments had turned over by themselves. Holes on separate anions were mostly tried only with parallel spins, so their net spin is undecided.", "known_error": "Against 60 measured levels of pairs, most of them in Si and none a deep one in an oxide, this method's HSE06 missed by 0.09 eV on average and by at most 0.42, so close levels or spins may be in the wrong order, and 14 of the 60 came out metastable or at or beyond a band's edge. Against 18 measured binding energies HSE06 missed by 0.21 eV on average and by at most 0.74, nearly always binding too strongly. Other functionals' values weren't checked against measurements. Levels in wide-gap oxides and nitrides are probably less sure, since they move with the share of exact exchange. The large cell moved about 95% of r²SCAN's levels and bindings by 0.09 eV or less, though it tends to move a layered host's further. Searching 61 defects again, with three times the random moves, found a lower state in HSE06 for 5 of them, by 0.2 to 0.5 eV, and at 7 of 183 stable charges.", "definitions": "The two parts are nearest neighbours of their kinds of site, and an interstitial lies beside its partner or on an atom beside it. A binding energy is the separate parts' energy less the pair's, so it's positive where they attract. At a fixed charge the parts share it in the cheapest way that their counted states allow, which may leave a hole (h⁺) or an electron (e⁻) to the crystal. At a given Fermi level each has its own stable charge, and electrons come and go at that level. A neutral defect is the lowest of its neutral state and its charged ones with their carriers given to the crystal, at the band's edge or self-trapped. Each charge has the lowest sites, shape and spin that were found for it, so a level may join states on unlike sites. Levels are thermodynamic. Stable charges, structures and unlabelled values are HSE06's. A level at or just beyond an edge is of a localised state, and may lie inside the real gap, above all where HSE06's is too narrow. Another functional's values are for the same charges, from its own valence band, and may lie outside its own gap. They're left out where no such state was obtained in it, or its lowest isn't counted. A state isn't counted if a carrier has over 30% of its weight spread on the far half of the atoms, so shallow, hydrogen-like levels are missing, and such a donor or acceptor shows as charged across the gap. Nor is one in which the host breaks down at an extreme charge, by joining its anions with more holes than the parts bring or by further atoms leaving their sites, though most that have a milder charge's shape do count, as do most pairs with v_O at +2. Such states weren't searched in full. A state's energy is its cell's less the perfect cell's, with its electrons exchanged at the valence band's top and no reservoir for its atoms. Its nearest atoms are in Å from its middle. An atom's moment is the spin in its share of the cell, which can be a neighbour's dangling bond's. A small v is a vacancy.", "notes_with_values_in_HSE06_unless_they_name_another_method": ["Some of these results are doubtful; see the notes after them."], "band_gap_eV": {"HSE06": 8.11, "PBE0": 8.86, "r2SCAN": 7.14}, "binding_energies": {"at_fixed_charge": [{"reaction": "Zn_Al(0) + v_Al(+2) → Zn_Al–v_Al(+2)", "binding_eV": {"HSE06": 0.09, "PBE0": 0.11}}, {"reaction": "Zn_Al(0) + v_Al(+1) → Zn_Al–v_Al(+1)", "binding_eV": {"HSE06": 0.42, "PBE0": 0.44, "r2SCAN": 0.35, "r2SCAN_in_the_large_cell": 0.36}}, {"reaction": "Zn_Al(-1) + v_Al(+1) → Zn_Al–v_Al(0)", "binding_eV": {"HSE06": 0.62, "PBE0": 0.62, "r2SCAN": 0.82, "r2SCAN_in_the_large_cell": 0.83}}, {"reaction": "Zn_Al(-1) + v_Al(0) → Zn_Al–v_Al(-1)", "binding_eV": {"HSE06": 0.28, "PBE0": 0.28, "r2SCAN": 0.36, "r2SCAN_in_the_large_cell": 0.36}}, {"reaction": "Zn_Al(-1) + v_Al(-1) → Zn_Al–v_Al(-2)", "binding_eV": {"HSE06": -0.02, "PBE0": -0.02, "r2SCAN": -0.01, "r2SCAN_in_the_large_cell": 0.02}}, {"reaction": "Zn_Al(-1) + v_Al(-2) → Zn_Al–v_Al(-3)", "binding_eV": {"HSE06": -0.35, "PBE0": -0.35, "r2SCAN": -0.33, "r2SCAN_in_the_large_cell": -0.3}}, {"reaction": "Zn_Al(-1) + v_Al(-3) → Zn_Al–v_Al(-4)", "binding_eV": {"HSE06": -1.08, "PBE0": -1.08, "r2SCAN": -1.07, "r2SCAN_in_the_large_cell": -1.1}}], "by_fermi_level_in_HSE06": [{"fermi_level": "the valence band's top", "reaction": "Zn_Al(+1) + v_Al(+3) + 2 e⁻ → Zn_Al–v_Al(+2)", "doubt": "Undecided, since in HSE06 it would move by +0.7 eV with the rearranged states that aren't counted.", "binding_eV": {"HSE06": -0.49}}, {"fermi_level": "mid-gap", "reaction": "Zn_Al(-1) + v_Al(-3) → Zn_Al–v_Al(-4)", "binding_eV": {"HSE06": -1.08}}, {"fermi_level": "the conduction band's bottom", "reaction": "Zn_Al(-1) + v_Al(-3) → Zn_Al–v_Al(-4)", "binding_eV": {"HSE06": -1.08}}], "between_neutral_defects_in_HSE06": {"binding_eV": {"HSE06": 0.7}, "with_their_carriers_in_the_crystal": []}}, "stable_charges_in_HSE06": [2, 1, 0, -1, -2, -3, -4], "charge_transition_levels": [{"transition": "(+2/+1)", "above_valence_band_eV": {"HSE06": 0.39, "PBE0": 0.76, "r2SCAN": -0.07, "r2SCAN_in_the_large_cell": -0.07}, "below_conduction_band_in_HSE06_eV": 7.72}, {"transition": "(+1/0)", "above_valence_band_eV": {"HSE06": 0.82, "PBE0": 1.2, "r2SCAN": 0.29, "r2SCAN_in_the_large_cell": 0.3}, "below_conduction_band_in_HSE06_eV": 7.29}, {"transition": "(0/-1)", "above_valence_band_eV": {"HSE06": 1.44, "PBE0": 1.82, "r2SCAN": 0.77, "r2SCAN_in_the_large_cell": 0.78}, "below_conduction_band_in_HSE06_eV": 6.67}, {"transition": "(-1/-2)", "above_valence_band_eV": {"HSE06": 1.82, "PBE0": 2.2, "r2SCAN": 1.16, "r2SCAN_in_the_large_cell": 1.12}, "below_conduction_band_in_HSE06_eV": 6.28}, {"transition": "(-2/-3)", "above_valence_band_eV": {"HSE06": 1.97, "PBE0": 2.36, "r2SCAN": 1.35, "r2SCAN_in_the_large_cell": 1.27}, "below_conduction_band_in_HSE06_eV": 6.13}, {"transition": "(-3/-4)", "above_valence_band_eV": {"HSE06": 2.62, "PBE0": 3.0, "r2SCAN": 2.04, "r2SCAN_in_the_large_cell": 2.06}, "below_conduction_band_in_HSE06_eV": 5.48}], "parts_alone": {"Zn_Al": {"stable_charges_in_HSE06": [1, 0, -1], "charge_transition_levels": [{"transition": "(+1/0)", "above_valence_band_eV": {"HSE06": 0.56, "PBE0": 0.92, "r2SCAN": 0.24, "r2SCAN_in_the_large_cell": 0.25}, "below_conduction_band_in_HSE06_eV": 7.55}, {"transition": "(0/-1)", "above_valence_band_eV": {"HSE06": 1.02, "PBE0": 1.38, "r2SCAN": 0.76, "r2SCAN_in_the_large_cell": 0.77}, "below_conduction_band_in_HSE06_eV": 7.09}]}, "v_Al": {"stable_charges_in_HSE06": [3, 2, 1, 0, -1, -2, -3], "charge_transition_levels": [{"transition": "(+3/+2)", "above_valence_band_eV": {"HSE06": 0.02, "PBE0": 0.39}, "below_conduction_band_in_HSE06_eV": 8.09}, {"transition": "(+2/+1)", "above_valence_band_eV": {"HSE06": 0.72, "PBE0": 1.1}, "below_conduction_band_in_HSE06_eV": 7.39}, {"transition": "(+1/0)", "above_valence_band_eV": {"HSE06": 1.1, "PBE0": 1.48, "r2SCAN": 0.3, "r2SCAN_in_the_large_cell": 0.31}, "below_conduction_band_in_HSE06_eV": 7.01}, {"transition": "(0/-1)", "above_valence_band_eV": {"HSE06": 1.52, "PBE0": 1.9, "r2SCAN": 0.79, "r2SCAN_in_the_large_cell": 0.79}, "below_conduction_band_in_HSE06_eV": 6.59}, {"transition": "(-1/-2)", "above_valence_band_eV": {"HSE06": 1.65, "PBE0": 2.03, "r2SCAN": 1.02, "r2SCAN_in_the_large_cell": 0.95}, "below_conduction_band_in_HSE06_eV": 6.46}, {"transition": "(-2/-3)", "above_valence_band_eV": {"HSE06": 1.89, "PBE0": 2.27, "r2SCAN": 1.31, "r2SCAN_in_the_large_cell": 1.26}, "below_conduction_band_in_HSE06_eV": 6.21}]}}, "states": [{"method": "HSE06", "charge": 4, "stable_for_fermi_levels_eV": null, "net_spin_μB": 6, "structure": "One Zn lies on a 6-fold site of Al, with 6 O at 1.91 to 2.25 Å. A 6-fold site of Al is empty, 3.19 Å from the Zn. Its largest moments, in μB, are 0.85 on O, 0.80 on O, 0.80 on O, 0.77 on O, -0.77 on O and 0.77 on O. With opposed moments it may be a broken-symmetry stand-in, in which case the true spin state and the gaps to other spins may differ.", "energy_eV": {"HSE06": -2224.123}, "of_which_Kumagai_Oba_correction_eV": 2.042}, {"method": "HSE06", "charge": 3, "stable_for_fermi_levels_eV": null, "net_spin_μB": 1, "structure": "One Zn lies on a 6-fold site of Al, with 6 O at 1.89 to 2.41 Å. A 6-fold site of Al is empty, 3.67 Å from the Zn. Its largest moments, in μB, are 0.85 on O, -0.81 on O, 0.80 on O, -0.80 on O, -0.76 on O and 0.74 on O. With opposed moments it may be a broken-symmetry stand-in, in which case the true spin state and the gaps to other spins may differ.", "energy_eV": {"HSE06": -2224.651}, "of_which_Kumagai_Oba_correction_eV": 1.093}, {"method": "HSE06", "charge": 2, "stable_for_fermi_levels_eV": [0.0, 0.39], "net_spin_μB": 6, "structure": "One Zn lies on a 6-fold site of Al, with 5 O at 1.90 to 2.23 Å. A 6-fold site of Al is empty, 3.68 Å from the Zn. Its largest moments, in μB, are 1.02 on O, 0.81 on O, 0.80 on O, 0.79 on O, 0.79 on O and 0.75 on O.", "energy_eV": {"HSE06": -2224.721}, "of_which_Kumagai_Oba_correction_eV": 0.407, "nearest_atoms": ["Zn 1.21 -0.70 1.20", "O -0.47 -0.82 -0.70", "O 2.99 -0.79 1.85", "O 0.14 -2.16 1.82", "O 0.36 0.94 1.77", "O -3.05 0.59 -0.34", "O -0.39 2.38 -0.34", "O -1.98 -0.60 -2.64", "O -1.93 2.07 -2.70", "O 1.92 -1.97 -0.41", "O 0.38 0.65 -2.74", "O 1.85 0.64 -0.46"], "next_state_found": {"method": "HSE06", "higher_by_eV": {"HSE06": 0.06}, "net_spin_μB": 0, "structure": "One Zn lies on a 6-fold site of Al, with 6 O at 1.90 to 2.47 Å. A 6-fold site of Al is empty, 3.67 Å from the Zn. Its largest moments, in μB, are 0.84 on O, 0.80 on O, -0.80 on O, -0.79 on O, 0.79 on O and -0.76 on O. With opposed moments it may be a broken-symmetry stand-in, in which case the true spin state and the gaps to other spins may differ."}}, {"method": "HSE06", "charge": 1, "stable_for_fermi_levels_eV": [0.39, 0.82], "net_spin_μB": 5, "structure": "One Zn lies on a 6-fold site of Al, with 5 O at 1.90 to 2.23 Å. A 6-fold site of Al is empty, 3.68 Å from the Zn. Its largest moments, in μB, are 0.96 on O, 0.81 on O, 0.79 on O, 0.79 on O and 0.77 on O.", "energy_eV": {"HSE06": -2224.335}, "of_which_Kumagai_Oba_correction_eV": 0.063, "nearest_atoms": ["Zn 1.21 -0.70 1.20", "O -0.45 -0.82 -0.65", "O 2.99 -0.79 1.85", "O 0.14 -2.16 1.83", "O 0.36 0.94 1.78", "O -1.93 1.97 -2.63", "O -3.08 0.57 -0.33", "O -0.38 2.39 -0.34", "O -2.02 -0.66 -2.66", "O 1.93 -1.97 -0.41", "O 0.38 0.65 -2.72", "O 1.86 0.64 -0.46"], "next_state_found": {"method": "HSE06", "higher_by_eV": {"HSE06": 0.27}, "net_spin_μB": 5, "structure": "One Zn lies on a 6-fold site of Al, with 6 O at 1.92 to 2.18 Å. A 6-fold site of Al is empty, 3.58 Å from the Zn. Its largest moments, in μB, are 0.79 on O, 0.79 on O, 0.77 on O, 0.73 on O, 0.35 on O and 0.23 on O."}}, {"method": "HSE06", "charge": 0, "stable_for_fermi_levels_eV": [0.82, 1.44], "net_spin_μB": 4, "structure": "One Zn lies on a 6-fold site of Al, with 6 O at 1.91 to 2.28 Å. A 6-fold site of Al is empty, 3.65 Å from the Zn. Its largest moments, in μB, are 0.80 on O, 0.79 on O, 0.79 on O, 0.78 on O and 0.12 on O.", "energy_eV": {"HSE06": -2223.518}, "of_which_Kumagai_Oba_correction_eV": 0, "nearest_atoms": ["Zn 1.21 -0.69 1.18", "O -0.36 -0.75 -0.47", "O 2.98 -0.80 1.87", "O 0.16 -2.16 1.84", "O 0.38 0.94 1.82", "O -1.91 -0.64 -2.57", "O -3.07 0.57 -0.31", "O -0.37 2.37 -0.32", "O -1.94 2.00 -2.61", "O 1.93 -1.98 -0.39", "O 1.88 0.63 -0.43", "O 0.41 0.64 -2.68", "Al -1.26 0.69 -3.74"], "next_state_found": {"method": "HSE06", "higher_by_eV": {"HSE06": 0.02}, "net_spin_μB": 2, "structure": "One Zn lies on a 6-fold site of Al, with 6 O at 1.91 to 2.28 Å. A 6-fold site of Al is empty, 3.65 Å from the Zn. Its largest moments, in μB, are -0.81 on O, 0.79 on O, 0.79 on O, 0.77 on O and 0.10 on O. With opposed moments it may be a broken-symmetry stand-in, in which case the true spin state and the gaps to other spins may differ."}}, {"method": "HSE06", "charge": -1, "stable_for_fermi_levels_eV": [1.44, 1.82], "net_spin_μB": 3, "structure": "One Zn lies on a 6-fold site of Al, with 6 O at 1.92 to 2.17 Å. A 6-fold site of Al is empty, 3.62 Å from the Zn. Its largest moments, in μB, are 0.78 on O, 0.78 on O, 0.76 on O and 0.10 on O.", "energy_eV": {"HSE06": -2222.081}, "of_which_Kumagai_Oba_correction_eV": 0.248, "nearest_atoms": ["Zn 1.20 -0.69 1.16", "O 2.98 -0.80 1.88", "O -0.28 -0.82 -0.38", "O 0.16 -2.17 1.87", "O 0.39 0.94 1.85", "O -3.07 0.57 -0.30", "O -1.94 -0.66 -2.56", "O -0.37 2.39 -0.30", "O -1.98 2.01 -2.57", "O 0.35 0.69 -2.59", "O 1.92 -1.96 -0.39", "O 1.92 0.64 -0.40", "Al -1.18 0.69 -3.60"], "next_state_found": {"method": "HSE06", "higher_by_eV": {"HSE06": 0.01}, "net_spin_μB": 1, "structure": "One Zn lies on a 6-fold site of Al, with 6 O at 1.92 to 2.17 Å. A 6-fold site of Al is empty, 3.61 Å from the Zn. Its largest moments, in μB, are 0.78 on O, -0.78 on O, 0.75 on O and 0.10 on O. With opposed moments it may be a broken-symmetry stand-in, in which case the true spin state and the gaps to other spins may differ."}}, {"method": "HSE06", "charge": -2, "stable_for_fermi_levels_eV": [1.82, 1.97], "net_spin_μB": 2, "structure": "One Zn lies on a 6-fold site of Al, with 6 O at 1.92 to 2.20 Å. A 6-fold site of Al is empty, 3.62 Å from the Zn. Its largest moments, in μB, are 0.78 on O, 0.78 on O and 0.12 on O.", "energy_eV": {"HSE06": -2220.26}, "of_which_Kumagai_Oba_correction_eV": 0.823, "nearest_atoms": ["Zn 1.19 -0.69 1.17", "O 2.98 -0.80 1.87", "O 0.39 0.95 1.84", "O 0.17 -2.19 1.88", "O -2.95 0.55 -0.27", "O -0.24 -0.86 -0.38", "O -0.37 2.39 -0.30", "O -1.94 -0.66 -2.60", "O -1.97 2.03 -2.62", "O 0.36 0.69 -2.60", "O 1.93 -1.96 -0.41", "O 1.93 0.65 -0.41", "Al -1.18 0.69 -3.61"], "next_state_found": {"method": "HSE06", "higher_by_eV": {"HSE06": 0.11}, "net_spin_μB": 2, "structure": "One Al lies between the sites, with 6 O at 1.86 to 1.94 Å. One Zn lies on a 6-fold site of Al, with 6 O at 1.93 to 2.18 Å. A 6-fold site of Al is empty, 1.89 Å from the Al and 5.10 Å from the Zn. A 6-fold site of Al is empty, 1.96 Å from the Al and 2.68 Å from the Zn. The two empty sites are 3.85 Å apart. Those two atoms are 3.61 Å apart. Its largest moments, in μB, are 0.81 on O and 0.80 on O."}}, {"method": "HSE06", "charge": -3, "stable_for_fermi_levels_eV": [1.97, 2.62], "net_spin_μB": 1, "structure": "One Al lies between the sites, with 6 O at 1.86 to 1.95 Å. One Zn lies on a 6-fold site of Al, with 6 O at 1.93 to 2.18 Å. A 6-fold site of Al is empty, 1.89 Å from the Al and 5.10 Å from the Zn. A 6-fold site of Al is empty, 1.96 Å from the Al and 2.68 Å from the Zn. The two empty sites are 3.85 Å apart. Those two atoms are 3.60 Å apart. Its largest moments, in μB, are 0.81 on O.", "energy_eV": {"HSE06": -2218.286}, "of_which_Kumagai_Oba_correction_eV": 1.704, "nearest_atoms": ["Al -0.56 -0.33 -0.63", "Zn 1.69 1.01 1.84", "O 0.31 1.03 0.29", "O 0.17 -1.82 0.38", "O 1.09 -0.47 -1.59", "O -1.49 -1.71 -1.57", "O -1.32 1.15 -1.61", "O -2.22 -0.22 0.36", "O 0.93 -0.45 2.84", "O 1.03 2.65 2.67", "O 3.56 0.90 2.67", "O -1.31 0.99 2.78", "O -2.11 -0.33 -3.96", "O 2.61 -0.26 0.43", "O -1.32 -1.66 2.78", "O 0.20 -1.68 -3.96", "O 0.21 0.99 -3.97", "O 2.56 2.37 0.39", "Al -0.57 -0.34 -4.97", "Al -0.64 -0.34 3.89"], "next_state_found": {"method": "HSE06", "higher_by_eV": {"HSE06": 0.07}, "net_spin_μB": 1, "structure": "One Al lies between the sites, with 6 O at 1.91 to 1.93 Å. One Zn lies on a 6-fold site of Al, with 6 O at 1.92 to 2.16 Å. A 6-fold site of Al is empty, 1.93 Å from the Al and 6.53 Å from the Zn. A 6-fold site of Al is empty, 1.92 Å from the Al and 3.47 Å from the Zn. The two empty sites are 3.85 Å apart. Those two atoms are 4.85 Å apart. Its largest moments, in μB, are 0.77 on O."}}, {"method": "HSE06", "charge": -4, "stable_for_fermi_levels_eV": [2.62, 8.11], "net_spin_μB": 0, "structure": "One Al lies between the sites, with 6 O at 1.88 to 1.94 Å. One Zn lies on a 6-fold site of Al, with 6 O at 1.92 to 2.27 Å. A 6-fold site of Al is empty, 1.91 Å from the Al and 3.67 Å from the Zn. A 6-fold site of Al is empty, 1.94 Å from the Al and 3.15 Å from the Zn. The two empty sites are 3.85 Å apart. Those two atoms are 2.82 Å apart.", "energy_eV": {"HSE06": -2215.664}, "of_which_Kumagai_Oba_correction_eV": 2.907, "nearest_atoms": ["Al -0.01 0.69 0.12", "Zn 0.02 -2.09 -0.35", "O 0.75 -0.71 1.13", "O -1.01 -0.54 -0.88", "O 1.65 0.59 -0.87", "O -0.80 -3.69 -1.01", "O -1.68 0.84 1.09", "O 0.92 2.08 1.08", "O 1.82 -1.92 -1.03", "O -0.73 2.20 -0.85", "O -0.77 2.04 3.47", "O 0.76 -0.65 -3.24", "O 0.78 2.03 -3.25", "O -0.77 -0.65 3.47", "O 1.55 0.70 3.49", "O -1.56 0.72 -3.26", "O 0.72 -3.36 1.26", "O -1.55 -2.03 1.29", "Al -0.01 0.69 4.47", "Al -0.01 0.69 -4.25"]}], "search": {"charges_tried": [-6, -5, -4, -3, -2, -1, 0, 1, 2, 3, 4], "r2SCAN_relaxations_in_the_small_cell": 849, "r2SCAN_relaxations_in_the_main_cell": 103, "HSE06_relaxations": 72}, "host_crystal": {"lattice": "relaxed in r²SCAN", "primitive_cell_Å": ["-4.7587 0.0000 0.0000", "2.3794 -4.1212 0.0000", "-2.3794 1.3737 4.3315"], "atoms_Å": ["Al -4.7587 0.0000 1.9243", "Al 0.0000 -2.7474 2.4072", "Al -2.3794 -1.3737 0.2415", "Al -2.3794 -1.3737 4.0901", "O -3.3008 0.0000 3.2487", "O -1.4579 -2.7474 1.0829", "O -3.1083 -2.8586 3.2487", "O -1.6504 0.1112 1.0829", "O -0.7289 -1.2626 3.2487", "O -4.0298 -1.4849 1.0829"], "static_permittivity_in_r2SCAN_xx_yy_zz": [9.3, 9.3, 11.3], "supercells": {"small": {"atoms": 80, "nearest_image_Å": 9.5}, "main": {"atoms": 190, "nearest_image_Å": 12.7, "matrix": [[-2, -3, -1], [0, 2, -1], [3, 0, -1]], "k_point": [0.23, -0.23, -0.25]}, "large": {"atoms": 380, "nearest_image_Å": 16.1}}}, "notes_on_the_results": {"notes_with_values_in_HSE06_unless_they_name_another_method": ["Zn_Al–v_Al(+2) is metastable: in r²SCAN the same atoms are 0.46 eV lower as another defect, which isn't counted and wasn't itself searched. There: One O lies 0.82 Å from a 6-fold site of Al, with 2 O at 1.39 to 1.43 Å. One Zn lies on a 6-fold site of Al, with 5 O at 1.90 to 2.15 Å. A 4-fold site of O is empty, 1.73 Å from the O and 2.11 Å from the Zn. Those two atoms are 3.23 Å apart.", "Zn_Al–v_Al(+2) has another spin within 0.1 eV, so its spin is undecided.", "Zn_Al–v_Al(+1) is metastable: in r²SCAN the same atoms are 0.59 eV lower as another defect, which isn't counted and wasn't itself searched. There: One O lies 0.87 Å from a 6-fold site of Al, with 2 O at 1.41 to 1.45 Å. One Zn lies on a 6-fold site of Al, with 5 O at 1.90 to 2.19 Å. A 4-fold site of O is empty, 1.74 Å from the O and 2.14 Å from the Zn. Those two atoms are 3.22 Å apart. Its largest moments, in μB, are 0.29 on O, 0.12 on O and 0.12 on O.", "Zn_Al–v_Al(0) is metastable: in r²SCAN the same atoms are 0.38 eV lower as another defect, which isn't counted and wasn't itself searched. There: One O lies 0.88 Å from a 6-fold site of Al, with 2 O at 1.47 Å. One Zn lies on a 6-fold site of Al, with 5 O at 1.90 to 2.18 Å. A 4-fold site of O is empty, 1.73 Å from the O and 2.14 Å from the Zn. Those two atoms are 3.22 Å apart.", "Zn_Al–v_Al(0) has another spin within 0.1 eV, so its spin is undecided.", "Zn_Al–v_Al(-1) has another spin within 0.1 eV, so its spin is undecided.", "Zn_Al–v_Al(-4) has a charge correction of 2.9 eV, so its energy is less sure.", "In r²SCAN, at some Fermi levels, the atoms of Zn_Al–v_Al are lower as another defect of charge +1, which isn't counted. There: One O lies 0.87 Å from a 6-fold site of Al, with 2 O at 1.41 to 1.45 Å. One Zn lies on a 6-fold site of Al, with 5 O at 1.90 to 2.19 Å. A 4-fold site of O is empty, 1.74 Å from the O and 2.14 Å from the Zn. Those two atoms are 3.22 Å apart. Its largest moments, in μB, are 0.29 on O, 0.12 on O and 0.12 on O.", "Zn_Al–v_Al(+3) has a state in which atoms of the host have joined or left their sites to take the further holes, which isn't counted. It would lie under the less positive charges for a Fermi level below 0.39 eV.", "Zn_Al–v_Al(+4) has a state in which atoms of the host have joined or left their sites to take the further holes, which isn't counted. It would lie under the less positive charges for a Fermi level below 0.34 eV.", "v_Al(+3) is metastable: in r²SCAN the same atoms are 0.75 eV lower as another defect, which isn't counted and wasn't itself searched. There: One O lies 0.86 Å from a 6-fold site of Al, with 2 O at 1.38 to 1.45 Å. A 4-fold site of O is empty, 1.73 Å from the O. Its largest moments, in μB, are 0.49 on O, 0.44 on O, 0.20 on O and 0.14 on O.", "v_Al(+3) has another spin within 0.1 eV, so its spin is undecided.", "v_Al(+3) has more bonds between the host's anions than at -3, so its further holes may be held by the rearranged host as much as by the defect.", "v_Al(+2) is metastable: in r²SCAN the same atoms are 0.35 eV lower as another defect, which isn't counted and wasn't itself searched. There: One O lies 0.87 Å from a 6-fold site of Al, with 2 O at 1.38 to 1.45 Å. A 4-fold site of O is empty, 1.74 Å from the O. Its largest moments, in μB, are 0.41 on O, 0.17 on O and 0.13 on O.", "v_Al(+2) has more bonds between the host's anions than at -3, so its further holes may be held by the rearranged host as much as by the defect.", "v_Al(+1) has more bonds between the host's anions than at -3, so its further holes may be held by the rearranged host as much as by the defect.", "v_Al(0) has another spin within 0.1 eV, so its spin is undecided.", "In r²SCAN, at some Fermi levels, the atoms of v_Al are lower as another defect of charge +2, which isn't counted. There: One O lies 0.87 Å from a 6-fold site of Al, with 2 O at 1.38 to 1.45 Å. A 4-fold site of O is empty, 1.74 Å from the O. Its largest moments, in μB, are 0.41 on O, 0.17 on O and 0.13 on O."]}, "run_times": ["search of many r²SCAN relaxations, four at a time, in the small cell, 15 runs (79 to 80 atoms): 594 to 2,392 s each on 16 vCPUs (AMD EPYC, Intel Xeon).", "r²SCAN relaxation, in the main cell, 104 runs: 32 to 1,236 s each on 8 vCPUs (AMD EPYC, Intel Xeon).", "HSE06 band edges, in the primitive cell (10 atoms): 9 s on 32 vCPUs (AMD EPYC).", "r²SCAN band edges, in the primitive cell, 2 runs (10 atoms): 8 to 29 s each on 32 vCPUs (AMD EPYC).", "HSE06 relaxation, in the main cell, 73 runs: 5 to 24 s each on one H100.", "r²SCAN relaxation, in the large cell: 32 s on 32 vCPUs (AMD EPYC).", "r²SCAN relaxation, in the large cell, 8 runs: 5 to 11 s each on one H100.", "PBE0 relaxation, in the main cell, 9 runs: 5 to 11 s each on one H100.", "PBE0 band edges, in the primitive cell (10 atoms): 10 s on 32 vCPUs (AMD EPYC)."]}